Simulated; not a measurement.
{"formula": "K4CoO4", "space_group": "P4_2/nmc", "property": "magnetic ground state among collinear orders", "method": {"name": "r²SCAN+U (U = 2.3 eV on Co)", "program": "dft", "known_error": "On oxides and halides with a U in our tests, it told rightly whether a magnet has a net moment or is an antiferromagnet in 158 of 184, missed measured ordered moments by 0.3 μB on average, and gave an order to 10 of 11 that really have none. Its competing phases and elements may have used any of our builds. Put on one zero, their energies agreed within 0.13 meV per atom in nine of ten, but about one magnetic run in fifty ended in another state."}, "notes": ["The moments are spins alone, and a site's is that within a sphere whose radius is about 0.4 of its atom's shortest bond.", "In our tests on oxides, the gap in r²SCAN with a U missed measured ones by 0.5 eV on average, and was about as often too wide as too narrow."], "caution": "Some of these results are doubtful; see the notes after them.", "structure": {"origin_choice": 2, "cell": {"a": 7.332, "c": 5.906}, "sites": [["K", "8g", 0.25, 0.0316, 0.6211], ["Co", "2a", 0.75, 0.25, 0.75], ["O", "8g", 0.25, 0.5491, 0.0715]], "relaxed_in": "r²SCAN+U (U = 2.3 eV on Co)", "starting_structure": "a calculated one from the Alexandria database"}, "values": {"magnetic_order": "antiferromagnetic", "kind_of_order_is_decided_in_this_method": true, "net_moment_μB_per_formula_unit": 0.0, "site_moments_μB": {"Co": [2.97, -2.97], "O": [0.37, -0.37]}, "list_of_orders": [{"order": "the ground state's order (spins opposed in none of the Co–Co pairs at 5.91 Å, all at 5.97 Å and none at 7.33 Å)", "energy_meV_per_magnetic_atom": -3.7}, {"order": "spins opposed in none of the Co–Co pairs at 5.91 Å, half at 5.97 Å and all at 7.33 Å", "energy_meV_per_magnetic_atom": -2.1}, {"order": "spins opposed in none of the Co–Co pairs at 5.91 Å, half at 5.97 Å and half at 7.33 Å", "energy_meV_per_magnetic_atom": -2.0}, {"order": "spins opposed in all of the Co–Co pairs at 5.91 Å, half at 5.97 Å and all at 7.33 Å", "energy_meV_per_magnetic_atom": -1.1}, {"order": "parallel spins", "energy_meV_per_magnetic_atom": 0}]}, "ground_state": {"method": "r²SCAN+U", "program": "dft", "energy_above_hull_meV_per_atom": 20}, "notes_on_the_results": {"notes": ["By their coarse meshes of k-points, the list's energies can be several meV off.", "The crystal lies 20 meV per atom above another structure of this formula, one built by analogy with a form of K₄CrO₄, in space group P-1.", "Spins are parallel out to 5.91 Å, and opposed in all of the Co–Co pairs at 5.97 Å and in none at 7.33 Å. The spins form alternating (100) layers, 3.7 Å apart.", "This is the lowest state found from eight collinear starts. The list's distances and energies, per Co, are from rougher runs with fewer k-points, on the structure relaxed from parallel spins. With the full k-points, and relaxed only where that promised a gain, this state lies 3.7 meV per Co below parallel spins. Relaxing this order promised next to no gain, so its structure is the one to which the parallel start relaxed. The list leaves out further states, from −1.0 up."]}}